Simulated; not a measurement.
{"formula": "CaSc5Pt6", "space_group": "Cmmm", "property": "electric field gradients and quadrupole couplings", "method": {"name": "r²SCAN", "program": "dft", "known_error": "These runs use's own PAW data, which differ from the ground state's."}, "notes": ["The gradients are for atoms at rest. Vzz is the tensor's principal value of largest size. A coupling is the size of eQVzz/h, for the isotope's tabulated quadrupole moment Q (Stone, IAEA, INDC(NDS)-0833, 2021). A site's number counts its element's sites in the structure's order.", "Spin–orbit coupling is left out, which can move the gradients at and beside Pt. In our tests it moved some heavy elements' by next to nothing, and Bi's in Bi₂Se₃ by over half."], "caution": "Some of these results are doubtful; see the notes after them.", "values": {"sites": {"Ca": {"Vzz_1e21_V_per_m2": 0.11, "asymmetry": 0.91, "isotope": "43Ca", "quadrupole_coupling_size_MHz": 0.111, "highest_NQR_line_MHz": 0.022}, "Sc1": {"Vzz_1e21_V_per_m2": -2.33, "asymmetry": 0.18, "isotope": "45Sc", "quadrupole_coupling_size_MHz": 12.4, "highest_NQR_line_MHz": 2.65}, "Sc2": {"Vzz_1e21_V_per_m2": -0.72, "asymmetry": 0.19, "isotope": "45Sc", "quadrupole_coupling_size_MHz": 3.85, "highest_NQR_line_MHz": 0.822}, "Sc3": {"Vzz_1e21_V_per_m2": 0.71, "asymmetry": 0.71, "isotope": "45Sc", "quadrupole_coupling_size_MHz": 3.78, "highest_NQR_line_MHz": 0.767}, "Pt1": {"Vzz_1e21_V_per_m2": 7.88, "asymmetry": 0.22, "Vzz_axis": "along a"}, "Pt2": {"Vzz_1e21_V_per_m2": 6.48, "asymmetry": 0.39, "Vzz_axis": "at 15° to its shortest bond (to Sc)"}}}, "structure": {"cell": {"a": 4.66, "b": 14.103, "c": 6.635}, "sites": [["Ca", "2a", 0, 0, 0], ["Sc", "2d", 0, 0, 0.5], ["Sc", "4i", 0, 0.3346, 0], ["Sc", "4j", 0, 0.3343, 0.5], ["Pt", "4l", 0, 0.5, 0.2716], ["Pt", "8n", 0, 0.176, 0.2543]], "relaxed_in": "r²SCAN", "starting_structure": "a calculated one from the Alexandria database"}, "ground_state": {"method": "r²SCAN", "program": "dft", "energy_above_hull_meV_per_atom": 27, "magnetic_order": "none"}, "notes_on_the_results": {"notes": ["At Pt1, a coarser mesh of k-points changes the gradient by 5%.", "By Löwdin's projections in the DFT code, Pt1's d orbitals hold 9.08 electrons, and dxy + dx²−y² − (dxz + dyz)/2 − dz² is −0.01, with z along the axis of Vzz; Pt2's d orbitals hold 9.07 electrons, and dxy + dx²−y² − (dxz + dyz)/2 − dz² is −0.01, with z along the axis of Vzz. These counts move charge from anions to cations, so they compare only between sites with like neighbours, and to about 0.03 electron. A positive imbalance makes Vzz more positive, but uneven p orbitals, which aren't counted, often outweigh it.", "The gradient at Pt1 and Pt2 is what is left of large parts that cancel.", "At Ca, Sc1, Sc2 and Sc3, a coarser mesh of k-points may change the gradient by up to a quarter, or by 0.04 × 10²¹ V/m² where it is small.", "We haven't compared a gradient at Pt1 and Pt2 with measurement, so the known error doesn't cover it.", "Where the asymmetry is near 1, Vzz's sign and axis say little."]}, "run_times": {"this_property": ["r²SCAN single point with electric field gradients (12 atoms, 900 k-points): 2.0 min on 4 vCPUs (Intel Xeon).", "r²SCAN single point with electric field gradients on a coarser k-mesh as a check (12 atoms, 432 k-points): 33 s on 4 vCPUs (Intel Xeon).", "r²SCAN single point (12 atoms, 432 k-points): 15 s on 16 vCPUs (AMD EPYC).", "Together these used 14 vCPU-minutes."]}}